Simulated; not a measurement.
{"property": "hyperfine couplings of a paramagnetic defect, as ESR and ENDOR would see them", "host": "wurtzite GaN", "formula": "GaN", "defect": "Al on a site of Ga next to B on a site of Ga", "symbol": "Al_Ga–B_Ga", "charge": 1, "spin_S": "1/2", "method": "Every coupling is calculated by DFT, and not measured, in the plane-wave PAW program VASP 6.6.1 (a patched build), with the tensors as in Szász, Hornos, Marsman and Gali (Phys. Rev. B 88, 075202). Each is under its method's name: the screened hybrid HSE06; DD-PBE0, an unscreened hybrid with a share of 1/ε∞ = 0.184 of exact exchange (with ε∞ from r²SCAN in our DFT code); the meta-GGA r²SCAN; or the GGA PBEsol. With less exact exchange a trapped carrier tends to spread further. The cell has 156 sites, on r²SCAN's lattice from our DFT code, with the Γ point alone, a cutoff of 405 eV and the PAW files Al_GW, B, Ga_d_GW and N. The starting structure and the spin came from an earlier search over sites, shapes and spins, in r²SCAN and HSE06 in our DFT code. HSE06 relaxed it at that spin, aiming at forces under 0.05 eV/Å. Each method was then made self-consistent at that one structure and spin, from HSE06's orbitals. To show the one k-point's error, which is probably smaller in the hybrids, PBEsol was also run on a 2×2×2 Monkhorst–Pack mesh. The contact term includes VASP's perturbative term for the core's polarisation at B and N, which VASP finds with a GGA's potential in every method. It leaves out the frozen core's polarisation at Al and Ga. The calculation is scalar-relativistic, with no spin–orbit coupling, and so has no g shift and no orbital term. It has no vibrations either. Nuclear spins, moments and abundances are from EasySpin's table, after Stone (IAEA INDC(NDS)-0658 and 0650).", "lab_check": "For nuclei other than transition-metal guests' own, the method passed its check against 73 measured couplings of 45 centres: HSE06's median error in a coupling's size was 7%, with 65 within 30%. DD-PBE0's was 7%, r²SCAN's 10% and PBEsol's 19%. HSE06's median error in 16 measured quadrupole couplings' sizes was 8%, and 58 of 71 centres had the point group of their source's model. Signs weren't checked, and many of the measured values were read from abstracts or from others' tables. Another 8 measured centres have no finished calculation.", "known_error": "In tests in HSE06 on a few centres, the largest coupling of the atom with the most spin changed by up to 7% in a cell twice as large (5 centres, in SiC, AlN, Si₃N₄ and HfO₂), by up to 3% with a higher cutoff and finer grids (9 centres), and by under 1% when relaxed further (10). In the first two of those tests, weaker couplings changed by up to 11% and 6%. All of those were at the Γ point. For five more centres in smaller cells of InGaZnO₄, In₂O₃ and ZnO, three of them at a mean-value point, the higher cutoff and finer grids changed none by over 4%. In narrower gaps the spin reaches further, and the errors are larger: for Se⁺ in Si, in PBEsol, 512 sites on a mesh changed the nearest Si's coupling by about 20%, and a weaker one by over a factor of two. Each PAW file was tested on a few small radicals or free ions, against all-electron X2C in PySCF in the same functional, with the coupling's operator by our own code. Each isotope below has VASP's error in a for the worst test with s-like spin, and for the worst with pure p or d spin, whose a comes from polarisation alone, where there was such a test. Those errors are percentages of the all-electron HSE06 value, and a positive one lies on the side away from zero. With p or d spin, much of r²SCAN's and PBEsol's difference from HSE06 in a is this error in the core's treatment, so b and the atoms' spins compare the functionals more fairly. The field gradients weren't tested in that way. Quadrupole couplings of B, Zn, Ga, Ge and In may be somewhat off. Searching 61 defects again, with three times the random moves, found a lower state at 7 of their 183 stable charges (4%).", "definitions": "Couplings are for H = S·A·I, with the state's whole spin S, and include the sign of the isotope's magnetic moment. The isotropic part a is the contact term. The axial part b is half of the dipolar principal value of largest size, so an axial tensor has a + 2b along its axis and a − b across it. At g = 2, 28.0 MHz splits a line by 1 mT. Vzz is the electric field gradient's principal value of largest size, and η is |Vxx − Vyy|/|Vzz|. In the methods other than HSE06, b and Vzz are from the principal values whose axes lie nearest to HSE06's. An atom's spin is the net spin, in electrons, of all the space that is nearer to it than to any other atom, so a vacancy's is shared among its neighbours. The parts by angular momentum are those within its PAW sphere, which misses much of a diffuse orbital and can take in some of a neighbour's. Places are in Å from the defect's middle. They and the axes are in the Cartesian frame of the primitive cell below. A small v is a vacancy.", "notes": ["The quadrupole coupling of Al may be somewhat too small, through its PAW file."], "structure_in_HSE06": {"in_words": "One B lies 0.51 Å from a 4-fold site of Ga, with 3 N at 1.53 Å. One Al lies on a 4-fold site of Ga, with 4 N at 1.88 to 1.89 Å. Those two atoms are 3.67 Å apart.", "atoms_as_element_x_y_z_spin": ["B 0.82 -0.47 -1.57 0.00", "Al -0.82 0.47 1.57 0.00", "N 2.14 0.29 -1.67 0.01", "N -0.50 0.29 -1.67 0.02", "N 0.82 -2.00 -1.67 0.01", "N -2.31 -0.45 0.90 0.00", "N -0.77 2.23 0.90 0.00", "N 0.78 -0.45 1.20 0.81", "N -0.78 0.45 3.46 0.04"]}, "spin_on_all_atoms_by_element": {"HSE06": {"Al": 0.0, "B": 0.0, "Ga": -0.01, "N": 1.01}, "DD-PBE0": {"Al": 0.0, "B": 0.0, "Ga": -0.01, "N": 1.0}, "r²SCAN": {"Al": 0.0, "B": 0.0, "Ga": -0.01, "N": 1.02}, "PBEsol": {"Al": 0.0, "B": 0.0, "Ga": 0.0, "N": 0.99}, "PBEsol on the mesh": {"Al": 0.0, "B": 0.0, "Ga": 0.01, "N": 0.99}}, "isotopes": {"²⁷Al": {"I": "5/2", "γ/2π_MHz/T": 11.103, "Q_barn": 0.1466, "natural_abundance_percent": 100.0, "tests_on_radicals": {"with s-like spin": {"all_electron_a_in_HSE06_MHz": 640, "VASP's_error_percent": {"HSE06": -1, "r²SCAN": -5, "PBEsol": 0}}, "with pure p spin": {"all_electron_a_in_HSE06_MHz": -118, "VASP's_error_percent": {"HSE06": 4, "r²SCAN": 11, "PBEsol": -4}}, "VASP's_error_in_b_in_HSE06_percent": 0}}, "¹¹B": {"I": "3/2", "γ/2π_MHz/T": 13.663, "Q_barn": 0.04059, "natural_abundance_percent": 80.1, "tests_on_radicals": {"with s-like spin": {"all_electron_a_in_HSE06_MHz": 375, "VASP's_error_percent": {"HSE06": 1, "r²SCAN": 2, "PBEsol": 4}}, "with pure p spin": {"all_electron_a_in_HSE06_MHz": -22.0, "VASP's_error_percent": {"HSE06": 99, "r²SCAN": -81, "PBEsol": 5}}, "VASP's_error_in_b_in_HSE06_percent": 2}}, "¹⁴N": {"I": "1", "γ/2π_MHz/T": 3.078, "Q_barn": 0.02044, "natural_abundance_percent": 99.632, "tests_on_radicals": {"with s-like spin": {"all_electron_a_in_HSE06_MHz": 127, "VASP's_error_percent": {"HSE06": 2, "r²SCAN": 13, "PBEsol": 5}}, "with pure p spin": {"all_electron_a_in_HSE06_MHz": 26.2, "VASP's_error_percent": {"HSE06": 6, "r²SCAN": 67, "PBEsol": 22}}, "VASP's_error_in_b_in_HSE06_percent": 3}}, "⁶⁹Ga": {"I": "3/2", "γ/2π_MHz/T": 10.248, "Q_barn": 0.171, "natural_abundance_percent": 60.108, "tests_on_radicals": {"with s-like spin": {"all_electron_a_in_HSE06_MHz": 1783, "VASP's_error_percent": {"HSE06": -1, "r²SCAN": -3, "PBEsol": 0}}, "with pure p spin": {"all_electron_a_in_HSE06_MHz": -310, "VASP's_error_percent": {"HSE06": 22, "r²SCAN": 31, "PBEsol": 5}}, "VASP's_error_in_b_in_HSE06_percent": -2}}}, "about_the_shells": "No symmetry was imposed on the runs. The approximate point group has those of the crystal's operations that keep the nearby atoms within 0.07 Å (0.2 Å in a flexible network, if its bonds match), and the main spins and their couplings within 15%, in HSE06 or on a mesh if one was run. Spins and tensors are averaged over it, since the supercell and its k-point often have less symmetry than the defect. Where they split like nuclei by more than that, the group found is too low. A shell is the nuclei of one element that lie about as far from the defect's middle and whose principal values match within about 5% of the largest, by symmetry or by chance. Its values are their mean, and its place, neighbours and axis are those of one of them. Only the defect's own atoms, those with the most spin and the most strongly coupled are given, and none that lies nearly as close to the defect's image in the next cell. The values are for one frozen structure, whose spin can be gathered on fewer atoms than ESR finds. A real centre that hops or tunnels between like distortions shows their average, and one on another of the host's sites may differ.", "approximate_point_group": "Cs", "shells": [{"nucleus": "²⁷Al", "count": 1, "role": "the defect's own", "place_Å": "-0.82 0.47 1.57", "from_the_nearest_atom_with_the_most_spin_Å": 1.89, "neighbours": "4 N at 1.88 to 1.89 Å", "spin_on_each_atom": {"HSE06": -0.001, "DD-PBE0": 0.0, "r²SCAN": -0.003, "PBEsol": 0.001, "PBEsol on the mesh": 0.001}, "spin_in_its_sphere_in_HSE06": {"s": -0.003, "p": -0.005, "d": 0.004}, "isotropic_a_MHz": {"HSE06": -28.6, "DD-PBE0": -27.6, "r²SCAN": -28.9, "PBEsol": -21.4, "PBEsol on the mesh": -22.5}, "axial_b_MHz": {"HSE06": 1.12, "DD-PBE0": 1.11, "r²SCAN": 0.81, "PBEsol": 0.79, "PBEsol on the mesh": 0.89}, "principal_values_in_HSE06_MHz": [-30.2, -29.4, -26.4], "axis_of_b_in_HSE06": "0.87 -0.50 0.03", "quadrupole_coupling_eQVzz/h_MHz": {"HSE06": 4.21, "DD-PBE0": 4.14, "r²SCAN": 3.9, "PBEsol": 3.64, "PBEsol on the mesh": 3.78}, "η_in_HSE06": 0.1}, {"nucleus": "¹¹B", "count": 1, "role": "the defect's own", "place_Å": "0.82 -0.47 -1.57", "from_the_nearest_atom_with_the_most_spin_Å": 2.77, "neighbours": "3 N at 1.53 Å", "spin_on_each_atom": {"HSE06": 0.0, "DD-PBE0": 0.0, "r²SCAN": -0.003, "PBEsol": 0.0, "PBEsol on the mesh": 0.001}, "spin_in_its_sphere_in_HSE06": {"p": -0.005}, "isotropic_a_MHz": {"HSE06": 0.03, "DD-PBE0": 0.25, "r²SCAN": -0.1, "PBEsol": 1.02, "PBEsol on the mesh": 0.9}, "core's_part_of_a_in_HSE06_MHz": 0.86, "axial_b_MHz": {"HSE06": 0.68, "DD-PBE0": 0.61, "r²SCAN": 0.47, "PBEsol": 0.4, "PBEsol on the mesh": 0.5}, "principal_values_in_HSE06_MHz": [1.38, -0.68, -0.62], "axis_of_b_in_HSE06": "-0.03 0.02 1.00", "quadrupole_coupling_eQVzz/h_MHz": {"HSE06": 3.68, "DD-PBE0": 3.63, "r²SCAN": 3.64, "PBEsol": 3.37, "PBEsol on the mesh": 3.4}, "η_in_HSE06": 0.0}, {"nucleus": "¹⁴N", "count": 1, "role": "the one with the most spin in HSE06", "place_Å": "0.78 -0.45 1.20", "neighbours": "1 Al at 1.89 Å and 2 Ga at 1.94 Å", "spin_on_each_atom": {"HSE06": 0.815, "DD-PBE0": 0.789, "r²SCAN": 0.767, "PBEsol": 0.597, "PBEsol on the mesh": 0.641}, "spin_in_its_sphere_in_HSE06": {"s": 0.021, "p": 0.52}, "isotropic_a_MHz": {"HSE06": 28.8, "DD-PBE0": 26.1, "r²SCAN": 51.5, "PBEsol": 17.6, "PBEsol on the mesh": 18.8}, "core's_part_of_a_in_HSE06_MHz": -37.6, "axial_b_MHz": {"HSE06": 37.3, "DD-PBE0": 36.4, "r²SCAN": 35.8, "PBEsol": 27.2, "PBEsol on the mesh": 29.2}, "principal_values_in_HSE06_MHz": [103, -8.74, -8.23], "axis_of_b_in_HSE06": "0.00 0.00 1.00", "quadrupole_coupling_eQVzz/h_MHz": {"HSE06": 4.89, "DD-PBE0": 4.72, "r²SCAN": 4.48, "PBEsol": 3.16, "PBEsol on the mesh": 3.53}, "η_in_HSE06": 0.24}, {"nucleus": "⁶⁹Ga", "count": 2, "place_Å": "2.45 0.47 1.57", "from_the_nearest_atom_with_the_most_spin_Å": 1.94, "neighbours": "4 N at 1.93 to 1.95 Å", "spin_on_each_atom": {"HSE06": -0.005, "DD-PBE0": -0.005, "r²SCAN": -0.007, "PBEsol": -0.002, "PBEsol on the mesh": -0.002}, "spin_in_its_sphere_in_HSE06": {"s": -0.006, "p": -0.011, "d": 0.009}, "isotropic_a_MHz": {"HSE06": -97.4, "DD-PBE0": -93.7, "r²SCAN": -100, "PBEsol": -77.5, "PBEsol on the mesh": -79.5}, "axial_b_MHz": {"HSE06": 0.65, "DD-PBE0": 0.79, "r²SCAN": 1.2, "PBEsol": 2.21, "PBEsol on the mesh": 2.13}, "principal_values_in_HSE06_MHz": [-98.5, -97.5, -96.1], "axis_of_b_in_HSE06": "-0.19 -0.12 0.98", "quadrupole_coupling_eQVzz/h_MHz": {"HSE06": 13.0, "DD-PBE0": 12.7, "r²SCAN": 12.2, "PBEsol": 11.0, "PBEsol on the mesh": 11.4}, "η_in_HSE06": 0.09}, {"nucleus": "¹⁴N", "count": 1, "place_Å": "-0.78 0.45 3.46", "from_the_nearest_atom_with_the_most_spin_Å": 2.89, "neighbours": "1 Al at 1.89 Å and 3 Ga at 1.95 to 1.96 Å", "spin_on_each_atom": {"HSE06": 0.041, "DD-PBE0": 0.044, "r²SCAN": 0.046, "PBEsol": 0.051, "PBEsol on the mesh": 0.054}, "spin_in_its_sphere_in_HSE06": {"s": 0.002, "p": 0.03}, "isotropic_a_MHz": {"HSE06": 4.45, "DD-PBE0": 4.07, "r²SCAN": 5.18, "PBEsol": 3.1, "PBEsol on the mesh": 3.0}, "core's_part_of_a_in_HSE06_MHz": -2.23, "axial_b_MHz": {"HSE06": 2.4, "DD-PBE0": 2.54, "r²SCAN": 2.7, "PBEsol": 2.79, "PBEsol on the mesh": 2.91}, "principal_values_in_HSE06_MHz": [9.24, 2.07, 2.04], "axis_of_b_in_HSE06": "-0.56 0.32 0.76", "quadrupole_coupling_eQVzz/h_MHz": {"HSE06": -0.78, "DD-PBE0": -0.77, "r²SCAN": -0.79, "PBEsol": -0.72, "PBEsol on the mesh": -0.76}, "η_in_HSE06": 0.17}, {"nucleus": "¹⁴N", "count": 2, "place_Å": "2.43 0.45 3.51", "from_the_nearest_atom_with_the_most_spin_Å": 2.98, "neighbours": "4 Ga at 1.95 Å", "spin_on_each_atom": {"HSE06": 0.041, "DD-PBE0": 0.044, "r²SCAN": 0.048, "PBEsol": 0.055, "PBEsol on the mesh": 0.055}, "spin_in_its_sphere_in_HSE06": {"s": 0.002, "p": 0.03}, "isotropic_a_MHz": {"HSE06": 3.84, "DD-PBE0": 3.5, "r²SCAN": 4.68, "PBEsol": 2.86, "PBEsol on the mesh": 2.61}, "core's_part_of_a_in_HSE06_MHz": -2.28, "axial_b_MHz": {"HSE06": 2.39, "DD-PBE0": 2.55, "r²SCAN": 2.75, "PBEsol": 2.95, "PBEsol on the mesh": 2.95}, "principal_values_in_HSE06_MHz": [8.62, 1.47, 1.43], "axis_of_b_in_HSE06": "0.41 0.25 0.88", "quadrupole_coupling_eQVzz/h_MHz": {"HSE06": 0.17, "DD-PBE0": 0.19, "r²SCAN": 0.21, "PBEsol": 0.27, "PBEsol on the mesh": 0.25}, "η_in_HSE06": 0.12}, {"nucleus": "⁶⁹Ga", "count": 1, "place_Å": "-0.75 0.43 -3.70", "from_the_nearest_atom_with_the_most_spin_Å": 5.21, "neighbours": "4 N at 1.93 to 2.05 Å", "spin_on_each_atom": {"HSE06": 0.001, "DD-PBE0": 0.001, "r²SCAN": 0.001, "PBEsol": 0.001, "PBEsol on the mesh": 0.002}, "spin_in_its_sphere_in_HSE06": {"p": 0.001, "d": 0.001}, "isotropic_a_MHz": {"PBEsol": -10.9, "PBEsol on the mesh": -8.0}, "axial_b_MHz": {"HSE06": 1.24, "DD-PBE0": 1.31, "r²SCAN": 1.4, "PBEsol": 1.32, "PBEsol on the mesh": 1.46}, "principal_values_in_HSE06_MHz": [-8.4, -8.34, -4.65], "axis_of_b_in_HSE06": "0.05 -0.03 1.00", "quadrupole_coupling_eQVzz/h_MHz": {"HSE06": 24.7, "DD-PBE0": 24.6, "r²SCAN": 24.0, "PBEsol": 23.1, "PBEsol on the mesh": 23.4}, "η_in_HSE06": 0.04}, {"nucleus": "⁶⁹Ga", "count": 2, "place_Å": "2.39 0.43 -3.70", "from_the_nearest_atom_with_the_most_spin_Å": 5.23, "neighbours": "4 N at 1.93 to 2.05 Å", "spin_on_each_atom": {"HSE06": 0.001, "DD-PBE0": 0.001, "r²SCAN": 0.001, "PBEsol": 0.001, "PBEsol on the mesh": 0.001}, "spin_in_its_sphere_in_HSE06": {"p": 0.001, "d": 0.001}, "isotropic_a_MHz": {"r²SCAN": -9.77, "PBEsol": -10.2, "PBEsol on the mesh": -8.14}, "axial_b_MHz": {"HSE06": 0.96, "DD-PBE0": 1.01, "r²SCAN": 1.07, "PBEsol": 1.0, "PBEsol on the mesh": 1.14}, "principal_values_in_HSE06_MHz": [-7.85, -7.82, -4.95], "axis_of_b_in_HSE06": "-0.05 -0.02 1.00", "quadrupole_coupling_eQVzz/h_MHz": {"HSE06": 24.9, "DD-PBE0": 24.7, "r²SCAN": 24.1, "PBEsol": 23.2, "PBEsol on the mesh": 23.5}, "η_in_HSE06": 0.03}], "agreement_between_methods": {"about": "Each is against HSE06. The overlap is 1 − Σ|s − s′|/Σ(|s| + |s′|) over all atoms, and is 1 where their spins are the same. The counts and the mean are over the shells above that have a principal value of 5 MHz or more in HSE06, and the mean is of the changes' sizes, in the principal value whose axis lies nearest to that of HSE06's largest.", "DD-PBE0": {"overlap_of_the_atoms'_spins": 0.98, "shells_with_the_same_sign_of_a": "7 of 7", "same_strongest_shell": true, "mean_change_in_the_largest_principal_value_percent": 5}, "r²SCAN": {"overlap_of_the_atoms'_spins": 0.94, "shells_with_the_same_sign_of_a": "7 of 7", "same_strongest_shell": true, "mean_change_in_the_largest_principal_value_percent": 19}, "PBEsol": {"overlap_of_the_atoms'_spins": 0.79, "shells_with_the_same_sign_of_a": "7 of 7", "same_strongest_shell": false, "mean_change_in_the_largest_principal_value_percent": 25}}, "host_crystal": {"space_group": "P6_3mc", "primitive_cell_Å": ["3.1839 0.0000 0.0000", "-1.5920 2.7574 0.0000", "0.0000 0.0000 5.1846"], "supercell_matrix": [[3, -1, 1], [-2, -3, 2], [1, -2, -2]], "nearest_image_Å": 12.6}, "run_times": ["a rough start in PBEsol or PBEsol+U, an HSE06 relaxation, and the couplings in HSE06 and then in the three other methods, and in PBEsol on a mesh, in VASP (156 atoms): 5,547 s on 32 vCPUs (Intel Xeon)."]}